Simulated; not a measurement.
{"formula": "FeSO4·H2O", "space_group": "C2/c", "property": "relaxed structure and ground state", "method": {"name": "PBEsol", "program": "dft", "in_general": "The crystal is relaxed with density functional theory in a plane-wave PAW code, using PBEsol, a GGA functional, with spin. DFT starts from a learned potential's guess (PET-MAD or PET-OMat) where that lies near the starting structure, and from the starting structure too where the guess goes far. A few collinear magnetic orders are tried wherever a moment survives, and the relaxation keeps the starting symmetry unless such an order lowers it. All this is at 0 K, for perfectly ordered crystals, without zero-point energy, spin–orbit coupling, a Hubbard U or long-range dispersion forces."}, "values": {"volume_Å3_per_atom": 10.07, "density_g_per_cm3": 3.11, "formation_energy_eV_per_atom": -1.24, "band_gap_eV": 0.27, "least_direct_gap_eV": 0.27, "magnetic_order": "antiferromagnetic", "net_spin_moment_μB_per_formula_unit": 0.0, "largest_atomic_spin_moment_μB": 3.31}, "structure": {"cell": {"a": 6.823, "b": 7.774, "c": 7.573, "beta": 115.52}, "sites": [["Fe", "4c", 0.25, 0.25, 0], ["H", "8f", 0.0921, 0.0392, 0.7077], ["S", "4e", 0, 0.4154, 0.25], ["O", "4e", 0, 0.8863, 0.25], ["O", "8f", 0.0145, 0.3081, 0.0954], ["O", "8f", 0.1981, 0.4707, 0.8371]], "relaxed_in": "PBEsol", "starting_structure": "a measured one from the Crystallography Open Database", "before_relaxation": {"space_group": "C2/c", "cell": {"a": 7.116, "b": 7.518, "c": 7.599, "beta": 116.31}, "sites": [["Fe", "4c", 0.25, 0.25, 0], ["H", "8f", 0.0475, 0.0166, 0.6871], ["S", "4e", 0, 0.3962, 0.25], ["O", "4e", 0, 0.8989, 0.25], ["O", "8f", 0.0289, 0.2839, 0.1058], ["O", "8f", 0.1868, 0.4918, 0.8499]]}}, "measured": ["Measured at 298 K: a = 7.116 Å, b = 7.518 Å, c = 7.599 Å and β = 116.31° (Kaduk, Acta Crystallographica B, 2002; COD 2103101). The relaxed volume is 0.5% smaller. In the measured cell, the relaxed fractional coordinates put every atom but H within 0.22 Å of its measured place, and every H within 0.34 Å. A measured place of H is often rough, above all where it was found with X-rays, which hardly see H and put it too near the atom that it is bonded to."], "notes_on_the_results": {"notes": ["Relaxed FeSO₄·H₂O: space group C2/c, 18 atoms in the primitive cell, 10.07 Å³ per atom, 3.11 g/cm³", "Neighbours: Fe has 6 O (2 at 2.05, 2 at 2.08 and 2 at 2.20 Å) [FeO₆ octahedron, angles 86 to 94°]. H has 1 O at 1.00 Å, and faces 1 O at 1.69 Å (O–H···O 161°). S has 4 O (2 at 1.48 and 2 at 1.51 Å). O1 has 2 H at 1.00 Å (109° apart) and 2 Fe at 2.20 Å (Fe–O–Fe 122°). O2 has 1 S at 1.48 Å and 1 Fe at 2.08 Å (S–O–Fe 137°). O3 has 1 S at 1.51 Å and 1 Fe at 2.05 Å (S–O–Fe 130°). The shortest Fe–Fe distance is 3.85 Å.", "DFT ends in this structure both from the starting structure and from a learned potential's guess.", "Formation energy: −1.240 eV per atom, from hcp Fe (space group P6_3/mmc, antiferromagnetic in PBEsol, unlike the real metal; PBEsol puts this form 37 meV per atom lower than bcc Fe), H₂ molecules, orthorhombic S₈ (space group Fddd) and O₂ molecules.", "Magnetism: antiferromagnetic, with no net moment. Spins are opposed in all of the Fe–Fe pairs at 3.85 Å and in all at 5.17 Å. The spins form alternating (100) layers, 3.1 Å apart. The moments within atomic spheres, whose radii are about 0.4 of each atom's shortest bond and so grow with it, are Fe ±3.31, O3 ±0.03 μB.", "This is the lowest state found from ten collinear starts. On the structure relaxed from parallel spins, rougher runs with fewer k-points give the states these energies in meV per Fe, by the share of Fe–Fe pairs that are opposed: this order (all at 3.85 Å and all at 5.17 Å), −31; all at 3.85 Å and half at 5.17 Å, −23; all at 3.85 Å and none at 5.17 Å, −18.8; half at 3.85 Å and all at 5.17 Å, −17.8; parallel, 0. With the full k-points, and relaxed only where that promised a gain, this state lies 31 meV per Fe below parallel spins. Relaxing this order promised next to no gain, so its structure is the one to which the parallel start relaxed. The list leaves out further states, from −11.8 up.", "Band gap (PBEsol): 0.27 eV, direct. That is in the zone of the magnetic cell, which is twice as large as the crystal's primitive cell and folds its bands."]}, "run_times": {"this_calculation": ["PBEsol single point, 9 runs: from 5 s (18 atoms, 64 k-points, light settings) to 20 s (18 atoms, 63 k-points, spin-polarised) on 4 vCPUs (AMD EPYC), summing to 1.9 min.", "PBEsol single point, 9 runs (spin-polarised): from 5 s (36 atoms, 36 k-points, light settings) to 23 s (72 atoms, 18 k-points, light settings) on 16 vCPUs, summing to 1.7 min.", "PBEsol relaxation, 2 runs (18 atoms, spin-polarised): 18 s (96 k-points, 9 steps) and 19 s (243 k-points, 8 steps) on 16 vCPUs (AMD EPYC).", "PBEsol single point with band energies, 2 runs (36 atoms, 120 k-points, spin-polarised): 21 s (bands at 10 k-points) and 33 s (bands at 127 k-points) on 16 vCPUs.", "Together these used 60 vCPU-minutes."]}}